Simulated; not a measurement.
{"material": "amorphous SiO₂/largely crystalline HfO₂ with an oxide layer of 50% Li and 50% Lu", "family": "dipole layers between amorphous silica and largely crystalline hafnia", "design": {"dopant": "Li", "codopant": "Lu", "share": 50}, "added_cations_1e14_per_cm2": {"Li": 3.63, "Lu": 3.63}, "method": "Learned potentials made this structure. NEP89 quenched the two films, and PET-MAD relaxed them, and then, with every mass set to 25 u, melted the middle of the stack at 5000 K, held it at 3200 K for 4.5 ps, cooled it to 1400 K in 9 ps and then to 100 K, and relaxed it. r²SCAN at 500 eV (PAW, Γ point, dipole correction) then relaxed it for up to 12 steps, towards 0.12 eV/Å. Atoms tagged 0 stayed where the potentials put them, and those tagged 2 moved as one body. The undoped stacks' and crystalline oxides' values were calculated beforehand in the DFT code, with the same PAW files. A threshold shift is the vacuum step of a blank, which is the same stack with a layer of HfO₂, less this stack's.", "check_against_measurements": "This method missed its check: for six elements, differences between mean shifts were 0.32 V off, where 0.25 was allowed and predicting no change gives 0.44. That supports a large change's direction, and not its size. The other quantities are unchecked. No measured shift was compared for Li. No measured shift was compared for Lu.", "limits": "There is no silicon channel, gate metal or fixed charge, and the layer was put at the interface by hand. The potentials have no explicit long-range electrostatics. PET-MAD's energies favour large dipoles more than r²SCAN's do, so it probably exaggerates differences between layers. The slab's free faces can set its gap. The melt's height is fixed by an assumed volume for each oxide, which the added thickness mostly repeats.", "note": "This is one small glass. Its step scatters from glass to glass by 0.6 to 1.2 V, depending on the layer, so only the mean of many is a prediction. A state's shares are as the DFT code divides it among the atoms, and another division would give other shares.", "zero_of_the_shifts": "The blank only adds HfO₂ to HfO₂, which should shift nothing, yet its vacuum step lies 0.26 ± 0.05 V from that of the stack with no layer, for an unknown cause. So the zero of these shifts is unsure by about that much, and those from the blank were mostly more negative than the measured ones.", "threshold_shift_of_all_cells_V": {"mean": -0.632, "standard_error": 0.084, "cells": 128, "mean_from_the_stack_with_no_layer": -0.367}, "r2SCAN": {"vacuum_step_hafnia_less_silica_eV": -1.427, "slab_gap_eV": 4.488, "highest_filled_state_shares": {"O": 0.91, "Si": 0.02, "Hf": 0.01, "Lu": 0.05, "Li": 0.01}, "lowest_empty_state_shares": {"O": 0.4, "Si": 0.0, "Hf": 0.59, "Lu": 0.0, "Li": 0.0}, "threshold_shift_V": 0.058, "largest_force_left_eV_per_angstrom": 0.118, "dopants": {"Li": {"effective_coordination_number": 2.8, "oxygen_bond_angstrom": 1.909, "share_of_its_oxygens_on_Si": 0.82, "share_of_its_oxygens_on_Hf": 0.45}, "Lu": {"effective_coordination_number": 5.14, "oxygen_bond_angstrom": 2.2, "share_of_its_oxygens_on_Si": 0.71, "share_of_its_oxygens_on_Hf": 0.35}}, "Si_O_Si_bridges": 38, "oxygens_on_one_Si": 20, "O_O_bonds": 0}, "structure_from_the_learned_potentials": {"cell_angstrom": [10.5, 10.5, 28.0], "elements": "O O Si O O O O Si Si O O Si O O O Si O O Si Si Si O O Si O O O Si O O Si Si O O O O O Si Si O O O Si Si O O Si O O Si O O O O O O O O O Si O Si Si O O O O Si Si O O Si Hf O O O Hf Hf O O O Hf O Hf O Hf Hf O O Hf Hf O O O O Hf O O O O Hf Hf O Hf Hf O O O O O O O O O Hf Hf Hf Hf O O O O O Hf O O Hf O O O O Hf O O O Hf Hf O O O Hf O O O Lu O O O O Li O Lu Li Li Lu Lu O O Li O", "tags": "1000101110101100011011011111001100111011010100010001010111100101000010001122121211112122222221222112121221121122111212221221111111121222112212211111111111111111", "positions_angstrom": [[9.469, 1.015, 11.15], [0.514, 7.755, 7.924], [7.578, 5.099, 5.963], [5.448, 2.96, 7.317], [2.91, 1.216, 14.535], [6.96, 9.418, 5.746], [10.102, 9.093, 10.27], [0.195, 5.839, 15.728], [3.371, 0.112, 9.464], [1.35, 4.02, 5.378], [4.194, 9.465, 14.268], [0.034, 3.964, 6.363], [0.718, 2.598, 12.397], [3.723, 7.201, 10.704], [3.249, 5.728, 5.609], [6.077, 6.374, 8.216], [7.47, 6.648, 5.389], [9.938, 6.438, 9.757], [9.226, 10.464, 9.971], [3.808, 7.034, 6.373], [9.926, 1.681, 12.581], [8.605, 2.452, 13.172], [5.039, 7.69, 5.544], [8.874, 7.314, 13.767], [1.227, 7.239, 11.465], [4.867, 9.941, 9.743], [7.684, 9.847, 10.093], [4.169, 4.163, 11.227], [6.71, 7.757, 7.65], [0.316, 5.029, 7.554], [6.307, 0.223, 9.663], [5.752, 5.086, 14.397], [4.504, 6.445, 7.747], [2.979, 3.756, 7.45], [9.603, 6.002, 14.463], [2.649, 0.402, 10.863], [7.308, 7.109, 13.815], [4.164, 3.02, 8.274], [10.238, 7.583, 10.889], [9.174, 7.441, 12.102], [4.05, 3.232, 5.126], [1.983, 6.001, 9.242], [5.555, 2.891, 5.71], [3.095, 10.226, 15.142], [9.461, 0.794, 8.557], [3.743, 1.508, 8.682], [9.966, 0.881, 7.027], [6.37, 1.527, 10.582], [0.534, 10.145, 6.715], [2.902, 4.169, 5.858], [2.411, 9.718, 8.454], [6.218, 6.493, 9.806], [6.595, 4.036, 5.198], [4.306, 2.836, 12.129], [0.008, 2.388, 6.75], [5.849, 8.02, 11.892], [4.431, 3.882, 9.644], [5.174, 5.329, 11.772], [6.821, 10.424, 13.291], [0.559, 6.25, 8.565], [9.084, 4.483, 5.797], [5.244, 6.806, 11.075], [1.488, 8.949, 7.368], [2.693, 4.87, 11.446], [8.576, 0.774, 6.217], [6.12, 1.372, 5.535], [6.996, 5.216, 7.498], [7.029, 0.372, 6.472], [2.384, 6.32, 10.769], [2.605, 8.134, 6.482], [6.599, 0.377, 8.096], [6.583, 7.89, 6.025], [5.921, 8.64, 13.876], [3.103, 9.014, 19.04], [6.504, 5.498, 22.866], [1.585, 0.25, 21.06], [3.679, 3.722, 18.588], [2.696, 8.996, 21.342], [0.086, 5.43, 18.909], [9.362, 3.748, 20.862], [0.316, 7.13, 16.765], [6.873, 5.703, 17.588], [7.36, 1.954, 15.561], [9.854, 0.301, 18.657], [4.062, 2.0, 22.83], [1.592, 8.855, 17.198], [0.109, 0.246, 22.447], [4.115, 0.25, 20.866], [9.31, 1.999, 22.822], [2.699, 1.999, 21.351], [7.946, 5.497, 21.338], [9.309, 5.502, 22.818], [6.505, 8.992, 22.867], [5.872, 7.525, 18.257], [1.253, 1.998, 22.874], [5.36, 0.244, 22.451], [4.112, 3.746, 20.867], [0.709, 0.122, 17.213], [1.639, 5.693, 15.013], [6.831, 3.745, 21.059], [4.001, 7.106, 18.736], [5.359, 7.244, 22.444], [3.107, 7.292, 16.964], [5.36, 3.745, 22.452], [7.948, 1.996, 21.344], [8.017, 5.551, 19.256], [8.221, 7.192, 17.236], [1.582, 3.747, 21.061], [8.432, 0.177, 17.171], [10.214, 0.532, 13.68], [9.359, 7.246, 20.855], [6.832, 0.246, 21.057], [2.915, 5.501, 19.285], [5.053, 2.337, 17.889], [6.999, 1.806, 17.546], [0.107, 3.747, 22.45], [9.658, 7.157, 18.74], [2.696, 5.499, 21.344], [1.252, 5.5, 22.868], [9.364, 0.251, 20.859], [3.428, 10.344, 16.775], [4.11, 7.245, 20.86], [6.504, 1.994, 22.87], [7.146, 8.97, 17.574], [8.134, 1.919, 19.22], [0.332, 8.793, 18.84], [4.05, 0.393, 18.63], [6.845, 5.259, 15.634], [4.857, 6.499, 14.505], [6.777, 9.186, 15.64], [4.853, 5.277, 17.681], [0.107, 7.247, 22.442], [8.32, 9.001, 19.228], [1.579, 7.248, 21.05], [4.062, 8.995, 22.817], [7.946, 8.996, 21.336], [9.451, 3.84, 18.734], [5.959, 0.004, 18.246], [6.83, 7.246, 21.049], [1.254, 8.994, 22.867], [3.391, 5.573, 15.826], [9.311, 8.998, 22.812], [4.06, 5.5, 22.822], [2.873, 1.942, 19.213], [8.381, 0.079, 14.819], [1.803, 9.247, 15.184], [4.511, 4.123, 14.906], [6.685, 4.12, 13.479], [2.706, 3.836, 16.872], [7.532, 8.315, 11.191], [0.055, 2.252, 18.452], [8.325, 3.806, 14.981], [3.708, 2.615, 15.594], [0.466, 9.405, 13.99], [6.517, 2.013, 12.584], [2.537, 1.682, 12.477], [7.769, 3.766, 17.451], [10.139, 4.409, 16.34], [1.035, 2.798, 16.905], [9.377, 8.652, 14.455]]}, "structure_after_r2SCAN": {"cell_angstrom": [10.5, 10.5, 28.0], "elements": "O O Si O O O O Si Si O O Si O O O Si O O Si Si Si O O Si O O O Si O O Si Si O O O O O Si Si O O O Si Si O O Si O O Si O O O O O O O O O Si O Si Si O O O O Si Si O O Si Hf O O O Hf Hf O O O Hf O Hf O Hf Hf O O Hf Hf O O O O Hf O O O O Hf Hf O Hf Hf O O O O O O O O O Hf Hf Hf Hf O O O O O Hf O O Hf O O O O Hf O O O Hf Hf O O O Hf O O O Lu O O O O Li O Lu Li Li Lu Lu O O Li O", "tags": "1000101110101100011011011111001100111011010100010001010111100101000010001122121211112122222221222112121221121122111212221221111111121222112212211111111111111111", "positions_angstrom": [[9.444, 0.971, 11.125], [0.514, 7.755, 7.924], [7.578, 5.099, 5.963], [5.448, 2.96, 7.317], [2.92, 1.08, 14.543], [6.96, 9.418, 5.746], [10.11, 9.062, 10.276], [0.206, 5.661, 15.661], [3.388, 0.097, 9.448], [1.35, 4.02, 5.378], [4.199, 9.337, 14.217], [0.034, 3.964, 6.363], [0.73, 2.516, 12.359], [3.741, 7.156, 10.707], [3.249, 5.728, 5.609], [6.077, 6.374, 8.216], [7.47, 6.648, 5.389], [9.942, 6.42, 9.752], [9.222, 10.422, 9.947], [3.808, 7.034, 6.373], [9.943, 1.595, 12.551], [8.629, 2.347, 13.169], [5.039, 7.69, 5.544], [8.876, 7.192, 13.746], [1.24, 7.203, 11.466], [4.87, 9.898, 9.705], [7.688, 9.782, 10.053], [4.179, 4.123, 11.226], [6.71, 7.757, 7.65], [0.316, 5.029, 7.554], [6.313, 0.168, 9.65], [5.758, 4.96, 14.359], [4.504, 6.445, 7.747], [2.979, 3.756, 7.45], [9.607, 5.863, 14.415], [2.679, 0.363, 10.856], [7.31, 6.986, 13.788], [4.164, 3.02, 8.274], [10.254, 7.549, 10.891], [9.182, 7.373, 12.089], [4.05, 3.232, 5.126], [1.984, 5.998, 9.238], [5.555, 2.891, 5.71], [3.097, 10.069, 15.107], [9.461, 0.794, 8.557], [3.743, 1.508, 8.682], [9.966, 0.881, 7.027], [6.371, 1.457, 10.583], [0.534, 10.145, 6.715], [2.902, 4.169, 5.858], [2.411, 9.718, 8.454], [6.232, 6.456, 9.8], [6.595, 4.036, 5.198], [4.322, 2.785, 12.112], [0.008, 2.388, 6.75], [5.888, 7.969, 11.86], [4.444, 3.873, 9.64], [5.191, 5.282, 11.77], [6.843, 10.319, 13.267], [0.559, 6.25, 8.565], [9.084, 4.483, 5.797], [5.258, 6.754, 11.068], [1.488, 8.949, 7.368], [2.702, 4.829, 11.438], [8.576, 0.774, 6.217], [6.12, 1.372, 5.535], [6.996, 5.216, 7.498], [7.029, 0.372, 6.472], [2.396, 6.284, 10.766], [2.605, 8.134, 6.482], [6.599, 0.377, 8.096], [6.583, 7.89, 6.025], [5.938, 8.541, 13.84], [3.126, 8.82, 18.995], [6.54, 5.294, 22.809], [1.621, 0.046, 21.003], [3.7, 3.524, 18.54], [2.732, 8.793, 21.285], [0.105, 5.237, 18.864], [9.398, 3.544, 20.805], [0.331, 6.934, 16.712], [6.886, 5.529, 17.551], [7.341, 1.792, 15.515], [9.869, 0.108, 18.608], [4.098, 1.796, 22.774], [1.608, 8.671, 17.149], [0.146, 0.042, 22.391], [4.151, 0.046, 20.809], [9.347, 1.795, 22.765], [2.735, 1.795, 21.294], [7.982, 5.293, 21.282], [9.345, 5.298, 22.761], [6.542, 8.789, 22.81], [5.885, 7.351, 18.187], [1.289, 1.794, 22.818], [5.397, 0.04, 22.394], [4.149, 3.543, 20.81], [0.736, -0.049, 17.178], [1.65, 5.491, 14.949], [6.868, 3.541, 21.003], [4.021, 6.913, 18.681], [5.395, 7.04, 22.388], [3.111, 7.1, 16.922], [5.396, 3.542, 22.395], [7.984, 1.792, 21.287], [8.042, 5.352, 19.206], [8.238, 7.006, 17.187], [1.618, 3.544, 21.004], [8.458, 0.001, 17.112], [10.24, 0.414, 13.618], [9.396, 7.042, 20.798], [6.868, 0.042, 21.0], [2.942, 5.304, 19.235], [5.063, 2.138, 17.821], [7.011, 1.623, 17.488], [0.143, 3.543, 22.393], [9.684, 6.96, 18.679], [2.732, 5.295, 21.288], [1.288, 5.296, 22.812], [9.4, 0.047, 20.803], [3.445, 10.141, 16.735], [4.146, 7.041, 20.804], [6.541, 1.79, 22.814], [7.171, 8.787, 17.522], [8.153, 1.72, 19.164], [0.356, 8.599, 18.785], [4.08, 0.197, 18.578], [6.84, 5.115, 15.606], [4.846, 6.356, 14.472], [6.811, 9.04, 15.596], [4.875, 5.092, 17.664], [0.143, 7.043, 22.385], [8.348, 8.815, 19.171], [1.615, 7.044, 20.993], [4.098, 8.791, 22.76], [7.982, 8.792, 21.28], [9.476, 3.649, 18.674], [5.985, -0.184, 18.203], [6.866, 7.043, 20.992], [1.29, 8.79, 22.81], [3.388, 5.391, 15.789], [9.347, 8.794, 22.755], [4.096, 5.296, 22.765], [2.904, 1.743, 19.163], [8.408, -0.053, 14.781], [1.808, 9.084, 15.136], [4.536, 3.967, 14.871], [6.702, 4.008, 13.443], [2.72, 3.651, 16.834], [7.563, 8.214, 11.123], [0.08, 2.062, 18.432], [8.328, 3.66, 14.963], [3.772, 2.449, 15.598], [0.481, 9.271, 13.924], [6.53, 1.918, 12.583], [2.558, 1.613, 12.483], [7.783, 3.58, 17.4], [10.145, 4.237, 16.278], [1.081, 2.554, 16.866], [9.401, 8.516, 14.449]]}, "run_times": ["melt and quench of 2 cells with the learned potential PET-MAD, 64 runs (160 atoms): 1,886 to 5,383 s each on 4 vCPUs (AMD EPYC, Intel Xeon).", "r²SCAN relaxation, 128 runs (160 atoms): 102 to 1,441 s each on 16 vCPUs (AMD EPYC, Intel Xeon).", "HSE06 single point, 4 runs (160 atoms): 375 to 519 s each on 16 vCPUs (AMD EPYC)."]}